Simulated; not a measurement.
{"formula": "TlSr2FeO5", "space_group": "Cmc2_1", "property": "orbital make-up of the electronic states", "method": {"name": "r²SCAN+U (U = 2.5 eV on Fe), with Löwdin's projections of the states", "program": "our DFT code", "known_error": "In our tests on eleven compounds of Cr to Ni, VASP's U, which acts on other orbitals than our DFT code's, gave the d states 1 to 9 points more of the valence edge, in one made the lowest empty state another band's, and moved the d states' centre up by up to 0.4 eV and the anion's p down by up to 0.6 in the five where those were compared, while another choice of orbitals often changes a share by 10 to 60% of itself."}, "notes": ["Our DFT code projects the states on free atoms' orbitals, made orthogonal by Löwdin's method, and our own script averages over energy, so counts and shares are approximate.", "A shell's centre is the mean energy of the middle 80% of its filled states, over all its element's atoms, and its marks are the means around their 10% and 90% points. Its count includes its share of the bonds, so a formally empty shell has one too.", "What a shell has below the lowest energy that is counted, as in the 2s bands of N, O and F, is left out, so its count can be short.", "Energies are from the valence-band top, and states are counted down to −12 eV, or −17 for Tl 6s. A shell may have gaps between its marks, so its centre is a mean and needn't be a level. Weight in a distant band can pull a mark far out, and the centre too.", "The U lowers the filled states of the shell that it acts on and raises the empty ones, so these figures depend on its size.", "The shares of the highest filled and the lowest empty state are means over any states that are degenerate with them. Those within 0.3 eV can differ, since a flatter band nearby can outweigh that state.", "The rest of the states lies in shells that aren't named, such as most elements' outer s, or in no orbital, as between the atoms. Most metals' empty p shells aren't projected on, so their neighbours' counts and shares take in part of that weight.", "The empty d shell of Sr is projected on for the shares, and not for the counts.", "The d shell of Sr is wide enough to take in part of the neighbours' states, so its weight in the filled states can be too high.", "These states are calculated without spin–orbit coupling, which would split Tl 6p.", "The remaining notes are on the crystal's structure and ground state.", "In our tests on oxides, the gap in r²SCAN with a U missed measured ones by 0.5 eV on average, and was about as often too wide as too narrow.", "r²SCAN+U can choose the wrong magnetic order, or give one to a crystal that really has none."], "caution": "The crystal's structure or ground state is in some doubt; see the notes after the results.", "values": {"filled_shells": {"Tl 6s": {"electrons_per_atom": 0.9, "centre_eV": -5.27, "lower_mark_eV": -6.1, "upper_mark_eV": -3.9}, "Tl 6p": {"electrons_per_atom": 0.8, "centre_eV": -2.7, "lower_mark_eV": -4.2, "upper_mark_eV": -1.4}, "Fe 3d": {"electrons_per_atom": 5.7, "centre_eV": -4.95, "lower_mark_eV": -6.1, "upper_mark_eV": -1.2}, "O 2p": {"electrons_per_atom": 5.2, "centre_eV": -1.78, "lower_mark_eV": -4.3, "upper_mark_eV": -0.4}}, "shares_within_0.3_eV_of_the_valence_band_top_percent": {"O 2p": 84, "Fe 3d": 8, "Sr 4d": 2, "the rest": 5}, "shares_within_0.3_eV_of_the_conduction_band_bottom_percent": {"O 2p": 31, "Tl 6s": 28, "Fe 3d": 3, "Sr 4d": 3, "Tl 6p": 1, "the rest": 33}, "shares_of_the_highest_filled_state_percent": {"O 2p": 90, "Fe 3d": 3, "Sr 4d": 2, "the rest": 5}, "shares_of_the_lowest_empty_state_percent": {"Tl 6s": 28, "O 2p": 28, "Sr 4d": 3, "Fe 3d": 1, "the rest": 39}}, "structure": {"cell": {"a": 3.397, "b": 14.554, "c": 10.352}, "sites": [["Tl", "4a", 0, 0.2167, 0], ["Sr", "4a", 0, 0.1172, 0.2977], ["Sr", "4a", 0, 0.1282, 0.7159], ["Fe", "4a", 0, 0.4923, 0.5265], ["O", "4a", 0, 0.0479, 0.9631], ["O", "4a", 0, 0.2876, 0.3554], ["O", "4a", 0, 0.2957, 0.6409], ["O", "4a", 0, 0.3792, -0.0078], ["O", "4a", 0, 0.5021, 0.2065]], "relaxed_in": "r²SCAN+U (U = 2.5 eV on Fe)", "starting_structure": "a calculated one from the Alexandria database"}, "ground_state": {"method": "r²SCAN+U", "program": "our DFT code", "energy_above_hull_meV_per_atom": 30, "magnetic_order": "antiferromagnetic"}, "notes_on_the_results": {"notes": ["The remaining notes are on the crystal's structure and ground state.", "The crystal's relaxation moved far from the starting structure."]}, "run_times": {"this_property": ["Our DFT code, r²SCAN+U single point with density of states, 2 runs (36 atoms, 48 k-points, 432-point k-mesh for the density of states, spin-polarised): 6.7 to 8.8 min each on 16 vCPUs (Intel Xeon).", "Of these, the runs added for the analysis of the shells (methods run: r²SCAN+U) used 1.8 vCPU-hours.", "Of these, the runs added for the analysis of the band edges (methods run: r²SCAN+U) used 2.4 vCPU-hours.", "A calculation may also rest on runs that weren't added for it."]}}